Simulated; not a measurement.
{"formula": "Sr3Sc2(SeO3)6", "space_group": "R-3c", "property": "spin–orbit splittings at the band edges", "method": {"name": "r²SCAN with spin–orbit coupling", "program": "dft", "known_error": "In our tests on 11 semiconductors with no atom heavier than tellurium, r²SCAN's split-off energies were typically 5% under the measured ones (in Carrier and Wei, arXiv:cond-mat/0403409), while its gaps are usually too narrow, and its spin splittings have had only one test against measurement (Sakano et al., arXiv:1205.3005)."}, "notes": ["The bands, and so the gap, were made self-consistent with spin–orbit coupling, with no atom moved.", "The crystal has an inversion, which with time reversal keeps every level twofold, so no band's spins are split.", "Coordinates of k are in the reciprocal axes of the conventional cell.", "The remaining notes are on the crystal's structure and ground state.", "The gap in r²SCAN is typically 20 to 30% too narrow, by our tests."], "structure": {"cell": {"a": 8.906, "c": 40.398}, "sites": [["Sr", "18e", 0.4133, 0, 0.25], ["Sc", "6a", 0, 0, 0.25], ["Sc", "6b", 0, 0, 0], ["Se", "36f", 0.0063, 0.291, 0.8033], ["O", "36f", 0.0464, 0.2063, 0.0313], ["O", "36f", 0.0646, 0.2397, 0.3895], ["O", "36f", 0.102, 0.2198, 0.2188]], "relaxed_in": "r²SCAN", "starting_structure": "a guess, made by putting other elements into another crystal's structure, and relaxing or resizing it with learned potentials"}, "values": {"r²SCAN_gap_without_the_coupling_eV": 4.46, "r²SCAN_gap_with_the_coupling_eV": 4.46, "valence_top_at": "zone-boundary point k = (0, 0.5, 1)", "conduction_bottom_at": "Γ", "valence_spin_splitting_meV": 0, "valence_spin_splitting_coefficient_α_eV_Å": 0, "conduction_spin_splitting_meV": 0, "conduction_spin_splitting_coefficient_α_eV_Å": 0}, "ground_state": {"method": "r²SCAN", "program": "dft", "energy_above_hull_meV_per_atom": 0, "magnetic_order": "none"}, "notes_on_the_results": {"notes": ["Without the coupling, neither edge is a threefold level that lies clear of the other bands, so no split-off energy is given."]}, "run_times": {"this_property": ["r²SCAN+SOC single point with band energies (58 atoms, 16 k-points, with a search for the band edges over many further k-points): 50 s on 16 vCPUs (AMD EPYC)."]}}